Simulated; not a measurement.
{"formula": "ScRh4CuGa2", "space_group": "P4/mmm", "property": "electric field gradients and quadrupole couplings", "method": {"name": "r²SCAN", "program": "dft", "known_error": "In our tests on 74 crystals, 83 quadrupole couplings of various elements lay typically 10% from the measured ones, and within 25% four times in five, though small ones can be far off."}, "notes": ["The gradients are for atoms at rest. Vzz is the tensor's principal value of largest size. A coupling is the size of eQVzz/h, for the isotope's tabulated quadrupole moment Q (Stone, IAEA, INDC(NDS)-0833, 2021). A site's number counts its element's sites in the structure's order."], "caution": "Some of these results are doubtful; see the notes after them.", "values": {"sites": {"Sc": {"Vzz_1e21_V_per_m2": -0.13, "asymmetry": 0.0, "isotope": "45Sc", "quadrupole_coupling_size_MHz": 0.668, "highest_NQR_line_MHz": 0.143}, "Rh": {"Vzz_1e21_V_per_m2": -2.63, "asymmetry": 0.18}, "Cu": {"Vzz_1e21_V_per_m2": 0.69, "asymmetry": 0.0, "Vzz_axis": "along c", "isotope": "63Cu", "quadrupole_coupling_size_MHz": 3.67, "highest_NQR_line_MHz": 1.83}, "Ga1": {"Vzz_1e21_V_per_m2": -1.48, "asymmetry": 0.0, "isotope": "69Ga", "quadrupole_coupling_size_MHz": 6.12, "highest_NQR_line_MHz": 3.06}, "Ga2": {"Vzz_1e21_V_per_m2": 1.8, "asymmetry": 0.0, "isotope": "69Ga", "quadrupole_coupling_size_MHz": 7.44, "highest_NQR_line_MHz": 3.72}}}, "structure": {"cell": {"a": 4.279, "c": 6.064}, "sites": [["Sc", "1a", 0, 0, 0], ["Rh", "4i", 0, 0.5, 0.2611], ["Cu", "1d", 0.5, 0.5, 0.5], ["Ga", "1b", 0, 0, 0.5], ["Ga", "1c", 0.5, 0.5, 0]], "relaxed_in": "r²SCAN", "starting_structure": "a calculated one from the Open Quantum Materials Database"}, "ground_state": {"method": "r²SCAN", "program": "dft", "energy_above_hull_meV_per_atom": 0, "magnetic_order": "none"}, "notes_on_the_results": {"notes": ["At Cu, a coarser mesh of k-points changes the gradient by 6%.", "By Löwdin's projections, Cu's d orbitals hold 9.69 electrons, and dxy + dx²−y² − (dxz + dyz)/2 − dz² is 0.00, with z along the axis of Vzz. These counts move charge from anions to cations, so they compare only between sites with like neighbours, and to about 0.03 electron. A positive imbalance makes Vzz more positive, but uneven p orbitals, which aren't counted, often outweigh it.", "At Sc, Rh, Ga1 and Ga2, a coarser mesh of k-points may change the gradient by up to a quarter, or by 0.04 × 10²¹ V/m² where it is small."]}, "run_times": {"this_property": ["r²SCAN single point with electric field gradients (8 atoms, 3,528 k-points): 15 s on 16 vCPUs (AMD EPYC).", "r²SCAN single point with electric field gradients (8 atoms, 1,694 k-points): 31 s on 4 vCPUs (AMD EPYC).", "r²SCAN single point (8 atoms, 768 k-points): 24 s on 4 vCPUs (AMD EPYC).", "Together these used 7.7 vCPU-minutes."]}}